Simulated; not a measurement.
{"formula": "MgZn2MnS4", "space_group": "I-42m", "property": "infrared spectrum", "method": {"name": "r²SCAN, from the harmonic vibrations at Γ and the Born charges, with those charges from Berry phases, and with the electronic permittivity in HSE06", "program": "dft", "known_error": "In our tests of r²SCAN on 200 measured infrared and Raman lines of 41 crystals, half of the frequencies were within 1.6% and nine in ten within 7%, soft ones worst, but no intensity was compared with a measurement; none of those tests was on a magnet."}, "notes": ["By symmetry, the optical modes are 2A1 + 2B1, seen in Raman spectra alone; 4B2 + 6E, seen in both Raman and infrared spectra; and A2, seen in neither.", "Only a few kinds of bond are examined in naming a mode's motion, so it may also stretch others.", "The magnetic order has less symmetry than the atoms, and the modes are averaged over its domains, so any splitting that it causes is left out.", "The lines are at their harmonic, transverse frequencies. Stability away from Γ wasn't calculated. Intensities are areas, averaged over directions and for a mole of the formula as it's written. A relative one has the largest as 100, and is null where symmetry forbids the line. Brackets give the direction of the field that is absorbed. Only the main shares of the kinetic energy are given.", "The remaining notes are on the crystal's structure and ground state.", "r²SCAN can choose the wrong magnetic order, or give one to a crystal that really has none."], "caution": "Some of these results are doubtful; see the notes after them.", "values": {"infrared_active_lines": 10, "strongest_line_cm-1": 271, "its_intensity_km_per_mol": 996, "total_intensity_km_per_mol": 2395, "highest_polar_longitudinal_frequency_cm-1": 393, "lines": [{"frequency_cm-1": 96, "symmetry": "E (⊥ c)", "relative_intensity": 0, "raman_active": true, "kinetic_energy": "Zn 37%, Mn 34%, S 23%"}, {"frequency_cm-1": 98, "symmetry": "B1", "relative_intensity": null, "raman_active": true, "kinetic_energy": "Zn 89%"}, {"frequency_cm-1": 128, "symmetry": "E (⊥ c)", "relative_intensity": 0, "raman_active": true, "kinetic_energy": "Zn 60%, S 23%"}, {"frequency_cm-1": 129, "symmetry": "B2 (∥ c)", "relative_intensity": 0, "raman_active": true, "kinetic_energy": "Mn 48%, S 29%, Mg 21%"}, {"frequency_cm-1": 215, "symmetry": "E (⊥ c)", "relative_intensity": 2, "raman_active": true, "kinetic_energy": "Zn 39%, Mn 25%, S 19%"}, {"frequency_cm-1": 231, "symmetry": "B2 (∥ c)", "relative_intensity": 12, "raman_active": true, "kinetic_energy": "Zn 58%, S 24%", "motion": "stretches Zn–S"}, {"frequency_cm-1": 271, "symmetry": "E (⊥ c)", "relative_intensity": 100, "raman_active": true, "kinetic_energy": "S 73%, Zn 23%", "motion": "stretches Zn–S"}, {"frequency_cm-1": 279, "symmetry": "A1", "relative_intensity": null, "raman_active": true, "kinetic_energy": "S 100%"}, {"frequency_cm-1": 291, "symmetry": "A2", "relative_intensity": null, "raman_active": false, "kinetic_energy": "S 100%", "motion": "stretches Zn–S"}, {"frequency_cm-1": 301, "symmetry": "B2 (∥ c)", "relative_intensity": 55, "raman_active": true, "kinetic_energy": "S 58%, Mn 29%", "motion": "stretches Mn–S"}, {"frequency_cm-1": 303, "symmetry": "E (⊥ c)", "relative_intensity": 10, "raman_active": true, "kinetic_energy": "S 78%, Mn 19%", "motion": "stretches Mn–S"}, {"frequency_cm-1": 306, "symmetry": "B1", "relative_intensity": null, "raman_active": true, "kinetic_energy": "S 89%", "motion": "stretches Zn–S"}, {"frequency_cm-1": 310, "symmetry": "A1", "relative_intensity": null, "raman_active": true, "kinetic_energy": "S 100%"}, {"frequency_cm-1": 346, "symmetry": "E (⊥ c)", "relative_intensity": 45, "raman_active": true, "kinetic_energy": "Mg 54%, S 46%"}, {"frequency_cm-1": 360, "symmetry": "B2 (∥ c)", "relative_intensity": 15, "raman_active": true, "kinetic_energy": "S 51%, Mg 48%"}]}, "structure": {"cell": {"a": 5.488, "c": 11.092}, "sites": [["Mg", "2a", 0, 0, 0], ["Zn", "4d", 0, 0.5, 0.25], ["Mn", "2b", 0, 0, 0.5], ["S", "8i", 0.2477, 0.2477, 0.3694]], "relaxed_in": "r²SCAN", "starting_structure": "a calculated one from the Alexandria database"}, "ground_state": {"method": "r²SCAN", "program": "dft", "energy_above_hull_meV_per_atom": 30, "magnetic_order": "antiferromagnetic"}, "notes_on_the_results": {"notes": ["Those differ slightly, which adds to the error of any difference between the runs, and can by itself fail a check.", "The field's k-mesh was a little too coarse. So HSE06's response is corrected by half of the change that PBEsol+U shows from that mesh to a converged one, since HSE06's electronic permittivity changed by about that share in our tests. Uncorrected, the mean electronic permittivity is 4.67. In our tests HSE06's electronic permittivity was 5% below the measured one in MnO, and 7 to 25% below PBEsol+U's in four oxides.", "The Born charges, as means over directions and each element's atoms, are 1.95 for Mg, 2.01 for Zn, 1.82 for Mn and −1.95 for S.", "The remaining notes are on the crystal's structure and ground state.", "Without a U, the gap in r²SCAN of a compound with moments on an open d shell can be several times too narrow."]}, "run_times": {"this_property": ["r²SCAN finite-difference Γ-point phonons with their ground state (16 atoms, 64 k-points, spin-polarised): 9.2 min on 16 vCPUs (Intel Xeon).", "r²SCAN single point with Berry-phase polarisation, 25 runs (16 atoms, 6×6×6 k-mesh, spin-polarised): 11 s to 1.7 min each on 16 vCPUs, summing to 24 min.", "HSE06 single point (16 atoms, 25 k-points, spin-polarised): 18 s on 16 vCPUs (AMD EPYC).", "HSE06 DFPT permittivity and Born charges with their ground state (16 atoms, 25 k-points, spin-polarised): 21 min on 32 vCPUs (Intel Xeon).", "PBEsol+U single point (16 atoms, 30 k-points, spin-polarised): 25 s on 4 vCPUs (Intel Xeon).", "PBEsol+U single point (16 atoms, 120 k-points, spin-polarised): 21 s on 16 vCPUs (Intel Xeon).", "PBEsol+U single point with band energies, 3 runs (16 atoms, 120 k-points, spin-polarised): from 21 s (bands at 11 k-points) to 49 s (bands at 77 k-points) on 16 vCPUs (Intel Xeon), summing to 98 s.", "PBEsol+U DFPT permittivity and Born charges with their ground state (16 atoms, 25 k-points, spin-polarised): 2.9 min on 16 vCPUs (Intel Xeon).", "PBEsol+U DFPT permittivity and Born charges with their ground state (16 atoms, 64 k-points, further k-points of its own for the field's response, spin-polarised): 66 s on 16 vCPUs (AMD EPYC).", "Together these used 21 vCPU-hours."]}}